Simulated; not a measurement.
{"formula": "U3Pt3Sb4", "space_group": "I-43d", "property": "a calculation that gave no result", "of": {"calculation": "small strains"}, "method": {"name": "small strains, for the crystal as relaxed in r²SCAN", "program": "The DFT code for the ground state"}, "notes": ["The remaining notes are on the crystal's structure and ground state.", "A partly filled 5f shell has several states in r²SCAN, and a calculation can end in one that is up to 0.1 eV per atom above the lowest, with another gap and another ranking of the magnetic orders.", "The ground state's moments on uranium are the spins alone, without the orbital moments that spin–orbit coupling brings. The real moments on uranium, and their order, may be quite different, or they may vanish.", "r²SCAN can choose the wrong magnetic order, or give one to a crystal that really has none."], "caution": "The crystal's structure or ground state is in some doubt; see the notes after the results.", "structure": {"cell": {"a": 9.782}, "sites": [["U", "12a", 0.375, 0, 0.25], ["Pt", "12b", 0.875, 0, 0.25], ["Sb", "16c", 0.0866, 0.0866, 0.0866]], "relaxed_in": "r²SCAN", "starting_structure": "a calculated one from the Materials Project"}, "ground_state": {"method": "r²SCAN", "program": "dft", "energy_above_hull_meV_per_atom": 0, "magnetic_order": "antiferromagnetic"}, "notes_on_the_results": {"notes": ["A strained cell's calculation didn't finish.", "The remaining notes are on the crystal's structure and ground state.", "In its magnetic order, a distortion shifts atoms by up to 0.02 Å, which is averaged out in the structure that is given.", "The ground state's band edges weren't searched for again with spin–orbit coupling, so its gap with that may be too wide.", "Without spin–orbit coupling, a narrow gap in r²SCAN of a compound of Sb, Te, Hg or Tl can be too wide as well as too narrow."]}, "run_times": {"this_calculation": ["r²SCAN relaxation in a fixed cell for the elastic constants, with its SCF unconverged, 6 runs (20 atoms, 7×7×7 k-mesh, spin-polarised): 20 min to 2.9 h each on 16 vCPUs (AMD EPYC), summing to 7.8 h.", "r²SCAN relaxation in a fixed cell for the elastic constants, 4 runs (20 atoms, 7×7×7 k-mesh, spin-polarised): from 2.1 h to 5.1 h (both of those: 6 steps) on 16 vCPUs (AMD EPYC), summing to 13 h.", "r²SCAN relaxation in a fixed cell for the elastic constants, unfinished (20 atoms, 7×7×7 k-mesh, spin-polarised): 6.2 h on 16 vCPUs (AMD EPYC).", "Together these used 426 vCPU-hours."]}}